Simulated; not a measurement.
{"formula": "RbCoVSe3", "space_group": "P2_1/m", "property": "magnetic ordering temperature, exchange couplings and magnons", "method": {"name": "r²SCAN linear response, with a classical Monte Carlo", "program": "The DFT code and UppASD 6.0.2"}, "notes": ["The spins are turned slightly, with all the electrons free to relax, and the energy is mapped on E = −Σ J e·e over pairs of unit vectors, so a positive J favours parallel spins.", "The Curie–Weiss temperature is much rougher than an ordering temperature, and can have the wrong sign where couplings compete.", "A coupling's neighbours are the number of such pairs that an atom of its first site has, on average.", "An element's sites are numbered as they come in the structure.", "The remaining notes are on the crystal's structure and ground state.", "r²SCAN's large moments can open a gap in a chalcogenide or pnictide of Fe, Co or Ni that is really a metal, as FeSe is, though a real gap may also be over twice as wide.", "r²SCAN can choose the wrong magnetic order, or give one to a crystal that really has none."], "caution": "Some of these results are doubtful; see the notes after them.", "structure": {"cell": {"a": 8.806, "b": 3.786, "c": 9.985, "beta": 117.73}, "sites": [["Rb", "2e", 0.0104, 0.25, 0.2507], ["Co", "2e", 0.5348, 0.25, 0.6126], ["V", "2e", 0.4716, 0.25, 0.1603], ["Se", "2e", 0.3455, 0.25, 0.8663], ["Se", "2e", 0.6614, 0.25, 0.4434], ["Se", "2e", 0.7399, 0.25, 0.8647]], "relaxed_in": "r²SCAN", "starting_structure": "a calculated one from the Alexandria database"}, "values": {"neel_temperature_K": 218, "mean_field_temperature_K": 567, "curie_weiss_temperature_K": -689, "model_keeps_the_order": true, "magnon_bandwidth_meV": 253, "fastest_magnon_speed_km_per_s": 49, "mean_spins_with_what_they_induce_μB": {"Co": 2.36, "V": 1.74}, "chief_couplings": [{"pair": "Co–Co", "distance_Å": 2.78, "neighbours": 2, "spins": "opposed", "J_meV": -38.7}, {"pair": "Co–Co", "distance_Å": 3.79, "neighbours": 2, "spins": "parallel", "J_meV": -18.6}, {"pair": "Co–Co", "distance_Å": 8.46, "neighbours": 2, "spins": "parallel", "J_meV": -0.6}, {"pair": "Co–V", "distance_Å": 2.98, "neighbours": 2, "spins": "opposed", "J_meV": -47.4}, {"pair": "Co–V", "distance_Å": 4.29, "neighbours": 1, "spins": "parallel", "J_meV": -21.2}, {"pair": "V–V", "distance_Å": 3.79, "neighbours": 2, "spins": "parallel", "J_meV": 24.2}, {"pair": "V–V", "distance_Å": 3.95, "neighbours": 2, "spins": "parallel", "J_meV": 8.5}, {"pair": "V–V", "distance_Å": 6.83, "neighbours": 2, "spins": "opposed", "J_meV": -11.8}]}, "ground_state": {"method": "r²SCAN", "program": "dft", "energy_above_hull_meV_per_atom": 17, "magnetic_order": "antiferromagnetic"}, "notes_on_the_results": {"notes": ["In this calculation it is an insulator, with a gap of 0.34 eV. That is judged on a k-mesh, between whose points so narrow a gap may close. The moment on Se3 (0.14 μB) counts as induced, and not as a spin. Induced moments are by Hirshfeld's partitioning.", "All of one atom's couplings add up to: Co +115, V +169 meV. In such a sum each counts as positive where it favours this order. The model fades them out between 7 and 14 Å, and each sum is of the faded ones, though the chief couplings are given whole. In the model, parallel spins lie 151 meV per spin above this order, with the structure held.", "This order isn't quite stable in the model, but cooling it in UppASD finds nothing that is lower by a thousandth of its energy.", "In one direction its order has next to no stiffness, since its layers or chains are hardly coupled or since couplings cancel, and a lone layer or chain of such spins never quite orders. So the Monte Carlo's figure is only an estimate: the temperature at which the order spreads across the finite sample that was simulated, or across one of its layers. Whether and where the real crystal orders would depend on its anisotropy and on quantum fluctuations, which are left out.", "The magnons are from linear spin-wave theory without anisotropy. The long waves' speed in the slowest direction couldn't be settled.", "The response is on a k-mesh of 56 points, with a smearing of 0.05 eV.", "With the same couplings, quantum spins that all had one S would have mean-field and Curie–Weiss temperatures (S + 1)/S times as large as these classical ones. But the model's moments differ in size, and if the real spins do too, no such factor holds."]}, "run_times": {"this_property": ["r²SCAN single point (24 atoms, 30 k-points, spin-polarised, light settings): 13 s on 16 vCPUs (Intel Xeon).", "r²SCAN single point with exchange couplings (24 atoms, 56 k-points, spin-polarised): 6.0 min on 16 vCPUs (Intel Xeon).", "UppASD, classical Heisenberg Monte Carlo temperature scan with the model's ground state and spin waves (8 spins and 612 couplings per cell, supercells of some thousands of spins): 3.2 min on 2 vCPUs (AMD EPYC).", "Together these used 1.8 vCPU-hours."]}}